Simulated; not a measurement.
{"formula": "NbNiRuPt", "space_group": "Pmmm", "property": "relaxed structure and formation energy", "method": {"name": "r²SCAN", "program": "dft", "known_error": "On magnetic metals in our tests, it missed measured formation enthalpies by 0.08 eV per atom and volumes by 2% on average. Its competing phases and elements may have used any of our builds. Put on one zero, their energies agreed within 0.13 meV per atom in nine of ten, but about one magnetic run in fifty ended in another state."}, "notes": ["A learned potential took the relaxation's first steps, and DFT finished it. No distortion of lower symmetry was looked for, except any that an order of spins or orbitals brings, so the crystal may be unstable against one.", "The values with spin–orbit coupling rest on a further run, with no atom moved and the spins started along c. All the others leave it out.", "The hull is built from a list of measured and predicted phases of these elements, in the same method. Most of those were relaxed by a learned potential and then loosely by DFT, which in a few left the potential's cell as it was.", "In our tests the cohesive energies of 22 transition metals missed by 0.4 eV per atom on average, and a compound carries its elements' errors in proportion.", "The states at the Fermi level are averaged over about 0.1 eV.", "Our list of phases has no other structure of this formula, so none was compared.", "r²SCAN can give a metal moments that are too large, or that the real one lacks, and can choose the wrong order."], "structure": {"cell": {"a": 3.716, "b": 3.769, "c": 4.028}, "sites": [["Nb", "1a", 0, 0, 0], ["Ni", "1g", 0, 0.5, 0.5], ["Ru", "1f", 0.5, 0.5, 0], ["Pt", "1d", 0.5, 0, 0.5]], "relaxed_in": "r²SCAN", "before_relaxation": {"source": "a calculated one from the Alexandria database", "space_group": "Pmmm", "cell": {"a": 3.773, "b": 3.82, "c": 4.024}, "sites": [["Nb", "1a", 0, 0, 0], ["Ni", "1g", 0, 0.5, 0.5], ["Ru", "1f", 0.5, 0.5, 0], ["Pt", "1d", 0.5, 0, 0.5]]}}, "values": {"formation_energy_eV_per_atom": -0.444, "energy_above_hull_meV_per_atom": 17, "cohesive_energy_eV_per_atom": 6.21, "band_gap_eV": 0.0, "states_at_fermi_level_per_eV_per_atom": 0.38, "unenhanced_sommerfeld_coefficient_mJ_per_K2_per_mol_of_atoms": 0.89, "density_g_per_cm3": 13.18, "volume_Å3_per_atom": 14.1, "magnetic_order": "ferromagnetic", "kind_of_order_is_decided_in_this_method": true, "net_moment_μB_per_formula_unit": 0.7, "formation_energy_with_spin_orbit_eV_per_atom": -0.443, "band_gap_with_spin_orbit_eV": 0.0, "states_at_fermi_level_with_spin_orbit_per_eV_per_atom": 0.38, "dimensions_of_bonding": 3, "is_polar": false, "nearest_neighbours_Å": {"Nb–Ru": 2.65, "Ni–Pt": 2.65}, "neighbours": {"Nb": "4 Ru at 2.65 Å, 4 Pt at 2.74 Å and 4 Ni at 2.76 Å [cuboctahedron]", "Ni": "4 Pt at 2.65 Å, 4 Ru at 2.74 Å and 4 Nb at 2.76 Å [cuboctahedron]", "Ru": "4 Nb at 2.65 Å, 4 Ni at 2.74 Å and 4 Pt at 2.76 Å [cuboctahedron]", "Pt": "4 Ni at 2.65 Å, 4 Nb at 2.74 Å and 4 Ru at 2.76 Å [cuboctahedron]"}, "shortest_distances_of_other_pairs_Å": {"Nb–Nb": 3.72, "Ni–Ni": 3.72, "Ru–Ru": 3.72, "Pt–Pt": 3.72}, "lowest_mixture_of_other_formulas": [{"formula": "NbNi4Pt", "space_group": "F-43m", "share_of_atoms": 0.375, "formation_energy_eV_per_atom": -0.363, "structure_is_from": "Alexandria"}, {"formula": "NbRuPt", "space_group": "Cmmm", "share_of_atoms": 0.375, "formation_energy_eV_per_atom": -0.571, "structure_is_from": "our own calculations"}, {"formula": "NbRu2Pt", "space_group": "P4/mmm", "share_of_atoms": 0.25, "formation_energy_eV_per_atom": -0.442, "structure_is_from": "Alexandria"}], "energy_above_that_mixture_meV_per_atom": 17}, "notes_on_the_results": {"notes": ["The formation energy is relative to bcc Nb, ferromagnetic fcc Ni, hcp Ru and fcc Pt."]}, "run_times": {"relaxation_and_ground_state": ["The learned potential PET-OMat, first guess at the structure, which DFT may not use (4 atoms): 12 s on 4 vCPUs (AMD EPYC).", "r²SCAN single point, 13 runs: from 8 s (4 atoms, 150 k-points, spin-polarised) to 51 s (8 atoms, 294 k-points, spin-polarised, light settings) on 4 vCPUs (AMD EPYC), summing to 3.5 min.", "r²SCAN single point, 2 runs (8 atoms, spin-polarised): 9 s (7×7×7 k-mesh, light settings) and 27 s (2,025 k-points) on 16 vCPUs (AMD EPYC).", "r²SCAN relaxation, 5 runs (spin-polarised): from 13 s (4 atoms, 640 k-points, 5 steps) to 43 s (8 atoms, 2,025 k-points, 4 steps) on 16 vCPUs (AMD EPYC), summing to 2.0 min.", "r²SCAN single point, 4 runs (8 atoms, spin-polarised, light settings): from 45 s (294 k-points) to 83 s (320 k-points) on 4 vCPUs (AMD EPYC), summing to 4.3 min.", "r²SCAN single point with band energies (4 atoms, 4,050 k-points, bands at 606 k-points, spin-polarised): 22 s on 16 vCPUs (AMD EPYC).", "r²SCAN single point with density of states (4 atoms, 2,662 k-points, spin-polarised): 14 s on 16 vCPUs (AMD EPYC).", "r²SCAN+SOC single point with density of states (4 atoms, 2,662 k-points): 41 s on 16 vCPUs (AMD EPYC).", "Together these used 95 vCPU-minutes."]}}